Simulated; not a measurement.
{"formula": "YZrTe4", "space_group": "P2/m", "property": "electric field gradients and quadrupole couplings", "method": {"name": "r²SCAN+rVV10", "program": "dft", "known_error": "In our tests on 74 crystals, 83 quadrupole couplings of various elements lay typically 10% from the measured ones, and within 25% four times in five, though small ones can be far off."}, "notes": ["The gradients are for atoms at rest. Vzz is the tensor's principal value of largest size. A coupling is the size of eQVzz/h, for the isotope's tabulated quadrupole moment Q (Stone, IAEA, INDC(NDS)-0833, 2021). A site's number counts its element's sites in the structure's order.", "Spin–orbit coupling is left out, which can move the gradients at and beside Te. In our tests it moved some heavy elements' by next to nothing, and Bi's in Bi₂Se₃ by over half."], "caution": "Some of these results are doubtful; see the notes after them.", "structure": {"cell": {"a": 6.653, "b": 4.089, "c": 7.203, "beta": 90.23}, "sites": [["Y", "1a", 0, 0, 0], ["Zr", "1f", 0, 0.5, 0.5], ["Te", "2m", 0.2634, 0, 0.3462], ["Te", "2n", 0.2707, 0.5, 0.8169]], "relaxed_in": "r²SCAN+rVV10", "starting_structure": "a calculated one from the Alexandria database"}, "values": {"sites": {"Y": {"Vzz_1e21_V_per_m2": -1.92, "asymmetry": 0.32}, "Zr": {"Vzz_1e21_V_per_m2": -2.61, "asymmetry": 0.33, "Vzz_axis": "at 33° to its shortest bond (to Te)", "isotope": "91Zr", "quadrupole_coupling_size_MHz": 11.1, "highest_NQR_line_MHz": 3.26}, "Te1": {"Vzz_1e21_V_per_m2": -5.37, "asymmetry": 0.28}, "Te2": {"Vzz_1e21_V_per_m2": 3.76, "asymmetry": 0.12}}}, "ground_state": {"method": "r²SCAN+rVV10", "program": "dft", "energy_above_hull_meV_per_atom": 109, "magnetic_order": "none"}, "notes_on_the_results": {"notes": ["At Y, Te1 and Te2, a coarser mesh of k-points may change the gradient by up to a quarter, or by 0.04 × 10²¹ V/m² where it is small."]}, "run_times": {"this_property": ["r²SCAN+rVV10 single point with electric field gradients, 2 runs (6 atoms): 14 s (924 k-points) and 24 s (2,016 k-points) on 16 vCPUs (AMD EPYC)."]}}